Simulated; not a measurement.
{"formula": "Bi4S3", "space_group": "R-3m", "property": "Bader charges", "method": {"name": "r²SCAN+rVV10, with Bader's analysis of the density", "program": "our DFT code", "known_error": "In our tests on over 100 crystals, our DFT code's and VASP's mean charges of an element differed by 0.01 e in the median, and by about 0.3 e at most, in perchlorates, where our DFT code's match a calculation with all the electrons."}, "notes": ["Sites are numbered by element in the order of the structure's list, and are given only where an element's atoms differ by 0.05 e or more.", "A Bader charge is not an oxidation state: in a salt it's usually smaller, and in an alloy it also counts how the atoms share the space.", "Our own script averages the atoms' charges, and gives any maximum of the density on a bond between two like atoms of a non-metal or metalloid to those atoms.", "Electrons between the atoms, as in an electride, count as an atom's unless the density has a maximum there.", "The values leave out spin–orbit coupling."], "caution": "The crystal's structure or ground state is in some doubt; see the notes after the results.", "structure": {"cell": {"a": 4.163, "c": 39.859}, "sites": [["Bi", "6c", 0, 0, 0.1442], ["Bi", "6c", 0, 0, 0.2892], ["S", "3a", 0, 0, 0], ["S", "6c", 0, 0, 0.412]], "relaxed_in": "r²SCAN+rVV10", "starting_structure": "a calculated one from the Open Quantum Materials Database"}, "values": {"mean_charges_e": {"Bi": 0.69, "S": -0.93}, "charges_of_unlike_sites_e": {"Bi1": 0.12, "Bi2": 1.27, "S1": -1.02, "S2": -0.88}, "mean_basin_volumes_Å3": {"Bi": 28.9, "S": 28.0}}, "ground_state": {"method": "r²SCAN+rVV10", "program": "our DFT code", "energy_above_hull_meV_per_atom": 42, "magnetic_order": "none"}, "notes_on_the_results": {"notes": ["The remaining notes are on the crystal's structure and ground state.", "Learned potentials relaxed some other structures of this formula and put them higher, and DFT didn't calculate them, so one may still be lower.", "Spin–orbit coupling takes the ground state's density of states at the Fermi level from 0.12 to 0.09 per eV per atom."]}, "run_times": {"this_property": ["Our DFT code, r²SCAN+rVV10 single point with Bader charges (7 atoms, 432 k-points): 12 s on 4 vCPUs (AMD EPYC)."]}}